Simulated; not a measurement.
{"formula": "Cs2TeF7", "space_group": "C2/c", "property": "refractive index and optical absorption", "method": {"name": "r²SCAN by independent particles, moved to HSE06's gap, without excitons, local fields, phonons or spin–orbit coupling", "program": "dft", "known_error": "We have no test on magnets, and in our tests on 54 other crystals with direct gaps over 1.2 eV, it missed the refractive index measured below the gap by 3% on average."}, "notes": ["The onsets share the error of HSE06's gap. We have no test on such magnets, and in our tests on 44 magnetic insulators of 3d metals HSE06 missed the measured gap by 0.7 eV on average.", "Coordinates of k are in the reciprocal axes of the conventional cell.", "The remaining notes are on the crystal's structure and ground state.", "r²SCAN can choose the wrong magnetic order, or give one to a crystal that really has none."], "caution": "Some of these results are doubtful; see the notes after them.", "values": {"refractive_index_at_long_wavelengths": 1.6, "electronic_permittivity": 2.55, "refractive_index_at_589_nm": 1.54, "refractive_index_at_589_nm_by_polarisation": {"at 8° from c": 1.49, "along b": 1.57, "nearly perpendicular to the bc plane": 1.58}, "birefringence_at_long_wavelengths": 0.018, "birefringence_at_589_nm": 0.091, "abbe_number": null, "onset_of_direct_absorption_at_1_per_μm_eV": 1.7, "onset_above_band_gap_eV": 0.12, "onset_of_direct_absorption_at_10_per_μm_eV": 1.7, "direct_absorption_at_589_nm_per_μm": 0, "efficiency_of_an_ideal_solar_cell_0.5_μm_thick_by_direct_absorption_percent": 2.8}, "structure": {"cell": {"a": 15.285, "b": 6.905, "c": 9.827, "beta": 132.34}, "sites": [["Cs", "8f", 0.1696, 0.0319, 0.2447], ["Te", "4e", 0, 0.5455, 0.25], ["F", "4e", 0, 0.8353, 0.25], ["F", "8f", 0.0741, 0.3798, 1.0038], ["F", "8f", 0.1002, 0.2997, 0.4111], ["F", "8f", 0.1542, 0.4028, 0.8197]], "relaxed_in": "r²SCAN", "starting_structure": "a calculated one from the Alexandria database"}, "ground_state": {"method": "r²SCAN", "program": "dft", "energy_above_hull_meV_per_atom": 42, "magnetic_order": "antiferromagnetic", "kind_of_order_is_decided_in_this_method": false}, "notes_on_the_results": {"notes": ["Every transition is moved up by 0.93 eV, which makes the least direct gap 1.70 eV, as in HSE06. The band gap in HSE06 is 1.58 eV, and without phonons nothing is absorbed between the two.", "The transition across r²SCAN's least direct gap, at the zone-boundary point k = (1, 0, −0.5), is weak: its Kane energy 2|p|²/m is 0.04 eV, as a mean over polarisations. No transition at that point up to 3.0 eV higher has a mean Kane energy of 1 eV. But absorption is strong just above that gap, so the transition across the least direct gap doesn't describe the edge.", "Up to 9 eV, the mean ε₂, smoothed by 0.1 eV, has 5 peaks, of which the lowest in energy and the most prominent are 0.70 at 4.8 eV, 1.9 at 6.0 eV, 0.96 at 7.4 eV and 1.7 at 8.0 eV.", "The mean index rises by 0.1225 from 656 to 486 nm, for an Abbe number of 4.4, which doesn't count, since the crystal absorbs at or near those wavelengths.", "Sunlight (AM1.5G) offers 26.1 mA/cm² above the band gap of 1.58 eV, of which a film 500 nm thick on a mirror, with no reflection at its front, absorbs 2.5 by direct transitions. With only the radiative loss of a perfect absorber with that gap, a film's efficiency would be 2.8%. That is as uncertain as the absorption near the edge.", "The shift exceeds the gap that it corrects, so the strength of the absorption near the edge is uncertain. Where that absorption is strong, the index is uncertain too, even at long wavelengths. In a magnet one shift for all transitions is crude, and those within an ion's own shell, which colour many such crystals, are missing. If p, d or f levels of Te form a band edge, spin–orbit coupling mixes them, which can brighten a weak or forbidden transition, though not one that parity forbids.", "The remaining notes are on the crystal's structure and ground state.", "The crystal's relaxation moved far from the starting structure.", "The magnetic order is undecided, since the lowest states are too close to rank with confidence.", "The gap depends on the order: in r²SCAN and on the same k-points, another state, with a net moment of 1.0 μB per formula unit, has a gap that is 0.26 eV narrower.", "Where a spin is spread over several atoms, as here, the gap in r²SCAN was typically about half of HSE06's in our tests.", "By the formula's charges, its Te has a partly filled s shell, so in the real crystal those ions may split into two valences, and have no moments. In our tests the lowest forms of BaBiO₃, SrBiO₃ and BiO₂ had two Bi sites and no moments."]}, "run_times": {"this_property": ["HSE06 single point with band energies (20 atoms, 3×3×3 k-mesh, bands at 7 k-points, spin-polarised): 68 s on 16 vCPUs (AMD EPYC).", "r²SCAN single point with independent-particle optics (20 atoms, 108 k-points, 54-point k-mesh for the optics, 158 bands, k·p interpolation between the k-points, spin-polarised): 72 s on 16 vCPUs (AMD EPYC).", "r²SCAN single point with independent-particle optics (20 atoms, 108 k-points, 1 k-point for the optics, 28 empty bands, spin-polarised): 42 s on 16 vCPUs (AMD EPYC).", "Together these used 49 vCPU-minutes."]}}